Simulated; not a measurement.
{"formula": "Ba4GeBi4", "space_group": "P4_2/nmc", "property": "plasma frequency and Fermi velocity", "method": {"name": "r²SCAN+rVV10", "program": "The DFT code and BoltzTraP2 26.3.1", "known_error": "In our tests on 28 metals, its plasma frequencies missed the measured ones by 13% in the median and were mostly too high, most of all in the magnets Fe and FeSn, at 1.7 and 2.6 times the measured."}, "notes": ["BoltzTraP2 interpolated the bands from 1300 irreducible k-points. The sums over the Fermi surface are at 300 K, without spin–orbit coupling. The plasma frequency is Drude's, unscreened. All electrons are taken to have one mean free path λ, which isn't calculated. Correlations that make electrons heavier are left out."], "caution": "Some of these results are doubtful; see the notes after them.", "values": {"plasma_frequency_eV": 0.62, "rms_fermi_velocity_1e5_m_per_s": 2.12, "resistivity_times_mean_free_path_1e-16_ohm_m2": 299, "lowest_plasma_frequency_eV": 0.39, "highest_plasma_frequency_eV": 0.7, "resistivity_times_mean_free_path_along_best_axis_1e-16_ohm_m2": 238, "resistivity_times_mean_free_path_along_worst_axis_1e-16_ohm_m2": 610}, "structure": {"origin_choice": 2, "cell": {"a": 10.095, "c": 7.288}, "sites": [["Ba", "8g", 0.25, 0.0108, 0.5508], ["Ge", "2a", 0.75, 0.25, 0.75], ["Bi", "8g", 0.25, 0.5165, 0.0425]], "relaxed_in": "r²SCAN+rVV10", "starting_structure": "a calculated one from the Alexandria database"}, "ground_state": {"method": "r²SCAN+rVV10", "program": "dft", "energy_above_hull_meV_per_atom": 59, "magnetic_order": "none"}, "notes_on_the_results": {"notes": ["The plasma frequency is 0.70 eV in the ab plane and 0.39 along c, with a root mean square of 0.62. On their own k-mesh, these sums have 0.13 states per eV and atom at the Fermi level.", "The resistivity times λ is 238 × 10⁻¹⁶ Ω m² in the ab plane and 610 along c, with a harmonic mean of 299.", "In this method it has few carriers, whose number rests on a slight overlap of the bands, so these figures are only rough.", "The remaining notes are on the crystal's structure and ground state.", "The ground state's bands, in r²SCAN+rVV10, touch or overlap only slightly, and that functional can close a real gap.", "Spin–orbit coupling takes the ground state's density of states at the Fermi level from 0.13 to 0.18 per eV per atom."]}, "run_times": {"this_property": ["r²SCAN+rVV10 single point with band energies, 11 runs (18 atoms, 72 k-points): from 10 s (bands at 24 k-points) to 4.3 min (bands at 1,300 k-points) on 16 vCPUs (Intel Xeon), summing to 15 min.", "BoltzTraP2, band interpolation and Boltzmann transport, 6 runs (18 atoms, 6 bands): from 2 s (24 irreducible k-points) to 13 s (1,300 irreducible k-points) on 4 vCPUs (AMD EPYC), summing to 24 s.", "Together these used 3.9 vCPU-hours."]}}